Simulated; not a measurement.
{"series": "on several surfaces: GaEt₃ dissociates at its bond to Et", "what_changes": "the surface", "about": "These values are gathered from the members' own records, and the series may have further members that aren't given here. A pair of members is compared in the methods that have both. The methods disagree on it if two put it in opposite orders, each by more than any stated margin, and it's otherwise too close to tell if one is within that margin. Signs are counted likewise. A percentage is null where the mean size is within the margin. Agreement between methods doesn't show that they're right.", "quantities": [{"quantity": "the adsorption energy, in eV", "methods_and_checks": ["Plane-wave PAW DFT on slabs in VASP 6.6.1, with no zero-point terms. A learned potential proposed the structures, r²SCAN+rVV10 converged them, and any other method is a single point on those. This sort of step missed our check against measurements. Against 2 measured activation energies of water's and methanol's sticking on Si(001), with zero-point terms added, r²SCAN+rVV10 was off by 0.45 eV on average (123% of their mean size), and too low in each. On the same structures the error was 0.27 eV (74%) in HSE06-D3(BJ), 0.33 eV (92%) in rev-vdW-DF2, 0.15 eV (40%) in RPBE. An apparent activation energy of sticking is only a rough measure of the saddle's energy from the gas. No precursor was checked. These checks, and any counts of repeated searches, are from calculations in our DFT code, another code. On our DFT code's structures for 81 cases, VASP's barriers and energies differed from that code's by a mean 0.016 eV in r²SCAN+rVV10 (1.4% of their mean size), by 0.009 eV or less in HSE06-D3(BJ) and RPBE (under 1%), and by 0.031 eV in rev-vdW-DF2 (3%). In the 38 quickest of 64 cases that were repeated whole, r²SCAN+rVV10's values differed by a median 0.013 eV (1%). But three of those searches ended with another path or site, and had values up to fourfold, or 1.5 eV, apart. RPBE has no dispersion term, so can put a state that dispersion binds, as it does a large adsorbed molecule, far too high. The methods' agreement is therefore also counted without it."], "members": [{"member": "bare Si(100), with buckled dimers (p(2×2))", "r²SCAN+rVV10": -1.35, "HSE06-D3(BJ)": -1.4, "rev-vdW-DF2": -1.29, "RPBE": 0.04}, {"member": "bare α-Al₂O₃(0001)", "r²SCAN+rVV10": -2.21, "HSE06-D3(BJ)": -2.25, "rev-vdW-DF2": -1.85, "RPBE": -0.13}], "agreement": {"margin": 0.03, "all methods but RPBE": {"on_each_member's_sign": {"agree": 2, "disagree": 0}, "on_each_pair's_order": {"agree": 1, "disagree": 0}}, "all methods": {"on_each_member's_sign": {"agree": 1, "disagree": 1}, "on_each_pair's_order": {"agree": 1, "disagree": 0}}, "HSE06-D3(BJ) against r²SCAN+rVV10": {"on_each_member's_sign": {"agree": 2, "disagree": 0}, "on_each_pair's_order": {"agree": 1, "disagree": 0}, "mean_difference": -0.045, "mean_absolute_difference_as_percent_of_the_mean_size": 2.5, "mean_absolute_difference_in_changes_between_members_as_percent_of_their_mean_size": 1.2}, "rev-vdW-DF2 against r²SCAN+rVV10": {"on_each_member's_sign": {"agree": 2, "disagree": 0}, "on_each_pair's_order": {"agree": 1, "disagree": 0}, "mean_difference": 0.21, "mean_absolute_difference_as_percent_of_the_mean_size": 11.8, "mean_absolute_difference_in_changes_between_members_as_percent_of_their_mean_size": 34.9}, "RPBE against r²SCAN+rVV10": {"on_each_member's_sign": {"agree": 1, "disagree": 1}, "on_each_pair's_order": {"agree": 1, "disagree": 0}, "mean_difference": 1.74, "mean_absolute_difference_as_percent_of_the_mean_size": 97.5, "mean_absolute_difference_in_changes_between_members_as_percent_of_their_mean_size": 80.2}}}, {"quantity": "the reaction energy, in eV", "methods_and_checks": ["Plane-wave PAW DFT on slabs in VASP 6.6.1, with no zero-point terms. A learned potential proposed the structures, r²SCAN+rVV10 converged them, and any other method is a single point on those. This sort of step missed our check against measurements. Against 2 measured activation energies of water's and methanol's sticking on Si(001), with zero-point terms added, r²SCAN+rVV10 was off by 0.45 eV on average (123% of their mean size), and too low in each. On the same structures the error was 0.27 eV (74%) in HSE06-D3(BJ), 0.33 eV (92%) in rev-vdW-DF2, 0.15 eV (40%) in RPBE. An apparent activation energy of sticking is only a rough measure of the saddle's energy from the gas. No precursor was checked. These checks, and any counts of repeated searches, are from calculations in our DFT code, another code. On our DFT code's structures for 81 cases, VASP's barriers and energies differed from that code's by a mean 0.016 eV in r²SCAN+rVV10 (1.4% of their mean size), by 0.009 eV or less in HSE06-D3(BJ) and RPBE (under 1%), and by 0.031 eV in rev-vdW-DF2 (3%). In the 38 quickest of 64 cases that were repeated whole, r²SCAN+rVV10's values differed by a median 0.013 eV (1%). But three of those searches ended with another path or site, and had values up to fourfold, or 1.5 eV, apart. RPBE has no dispersion term, so can put a state that dispersion binds, as it does a large adsorbed molecule, far too high. The methods' agreement is therefore also counted without it."], "members": [{"member": "bare Si(100), with buckled dimers (p(2×2))", "note": "In RPBE another of its products lies lower.", "r²SCAN+rVV10": -3.34, "HSE06-D3(BJ)": -3.37, "rev-vdW-DF2": -3.12, "RPBE": -1.71}, {"member": "bare α-Al₂O₃(0001)", "r²SCAN+rVV10": -2.65, "HSE06-D3(BJ)": -2.81, "rev-vdW-DF2": -2.32, "RPBE": -0.64}], "agreement": {"margin": 0.03, "all methods but RPBE": {"on_each_member's_sign": {"agree": 2, "disagree": 0}, "on_each_pair's_order": {"agree": 1, "disagree": 0}}, "all methods": {"on_each_member's_sign": {"agree": 2, "disagree": 0}, "on_each_pair's_order": {"agree": 1, "disagree": 0}}, "HSE06-D3(BJ) against r²SCAN+rVV10": {"on_each_member's_sign": {"agree": 2, "disagree": 0}, "on_each_pair's_order": {"agree": 1, "disagree": 0}, "mean_difference": -0.095, "mean_absolute_difference_as_percent_of_the_mean_size": 3.2, "mean_absolute_difference_in_changes_between_members_as_percent_of_their_mean_size": 18.8}, "rev-vdW-DF2 against r²SCAN+rVV10": {"on_each_member's_sign": {"agree": 2, "disagree": 0}, "on_each_pair's_order": {"agree": 1, "disagree": 0}, "mean_difference": 0.275, "mean_absolute_difference_as_percent_of_the_mean_size": 9.2, "mean_absolute_difference_in_changes_between_members_as_percent_of_their_mean_size": 15.9}, "RPBE against r²SCAN+rVV10": {"on_each_member's_sign": {"agree": 2, "disagree": 0}, "on_each_pair's_order": {"agree": 1, "disagree": 0}, "mean_difference": 1.82, "mean_absolute_difference_as_percent_of_the_mean_size": 60.8, "mean_absolute_difference_in_changes_between_members_as_percent_of_their_mean_size": 55.1}}}]}